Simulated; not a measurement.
{"property": "cleavage", "host": "RuAl", "host_structure": "B2", "plane": "(1 1 0)", "series": ["The cleavage of B2 RuAl", "The cleavage of B2 crystals on (1 1 0)"], "definition": "The work of separation is the energy to part the crystal at a cut, per unit area, and so is the sum of the two new faces' energies. The rigid one moves the two sides apart with no atom relaxed, and the traction is its slope with the opening. The cut is the one with the lowest relaxed work that was found in the plane's own cell, and the lowest work also counts any wider cell that was searched. Griffith's toughness is the stress intensity at which a sharp mode-I crack on this plane releases the lowest work, by anisotropic elasticity in plane strain. It is given as a range over the directions of the crack's front. It leaves out lattice trapping and plastic flow, so a ductile metal's real toughness is far higher. The z axis is the plane's normal, so a slab's upper face is (1 1 0).", "method": "r²SCAN in VASP 6.6.1 (a patched build), on 16 atoms that are 16.9 Å thick, in a cell of 2.98 × 4.22 Å, with about 12.5 Å of vacuum once they're apart. The learned potential PET-MAD ranked 2 cuts of the plane's own cell, and searched the lowest for other forms, in 34 relaxations from shakes and bursts of heat. It searched 3 doubled cells and the 2×2 one likewise, for reconstructions and stepped cuts, in 538 more. r²SCAN then relaxed the starts that are listed, and every value and structure here is DFT's. No atom was added or removed, and a reconstruction of a longer period would be missed. Proposed forms in which a layer peels off were left out, since in a metastable crystal they begin another phase. So were clean faces on which the search's heat or hard shakes had put an atom on another element's site, or sunk one metal below another, which takes diffusion. The slab's middle, with 4 of its atoms, was held as in the crystal. The rest was relaxed on 64 k-points, and the energy is on 162 k-points, with Methfessel–Paxton smearing of 0.2 eV and, where its faces differ, a dipole correction. A relaxation had that only if the slab has a gap and its two vacuum levels differ by over 1 eV. The closed cell has the same points in the plane, and its cut was opened by lengthening its third vector, with fewer points along that as it opens, which can move the curve's tail by up to 3% of the work. All values are from plane waves to 600 eV and the PAW datasets Ru_sv_GW and Al. Stresses were corrected for the basis's Pulay stress. Moments, parallel on each face, were tried on any d elements among the atoms that lose bonds. A magnetic state is given if it's over 4 meV lower, so where moments are just setting in, a traction can be too high by a few per cent of the peak. PBEsol, RPBE and r²SCAN+rVV10 repeated the key energies, and the traction at r²SCAN's peak, as single points on its structures, strained to their own lattices, but for r²SCAN+rVV10, which is on r²SCAN's. The other functionals had the starting moments of r²SCAN's magnetic states, and tried no others. Bader's charges are from critic2. Neighbours are listed out to 3.15 Å, or to 1.22 times the nearest one's distance if that is more, and gaps are those on the k-mesh. There is no spin–orbit coupling, zero-point motion or temperature.", "known_errors": "The main method missed its check against published measurements, most of them taken from abstracts or at second hand: Griffith's toughness was off by 64% (1.3 MPa√m) at the median of 12 measured planes of metallic crystals, and too low in 9, as plastic flow adds to the real one, and the order was right in 60% of the pairs whose measurements differ by over 30%. The plane of lowest toughness was one that is seen to cleave most readily in 36 of 47 crystals. In a sample of planes, a finer k-mesh or a thicker slab moved the work by under 1%, but by 3% where a face reconstructs deeply. Single points in a second code, our DFT code, on the same structures gave most works within 2%, and all within about 4%. With dispersion a slab still attracts its images: twice the vacuum raised such functionals' works by up to 0.013 J/m², which is 3% of a layered crystal's. A harder search of the wider cells was then added wherever a wider form competes, except in metallic elements, but such a plane may have a still lower one. The traction is that of the cut of the lowest rigid work, and on the learned potential another cut's peak is over 10% lower in 4% of planes.", "doubts": ["Some of these results are doubtful; see the notes after them."], "rigid_work_of_separation_J_per_m2": {"r2SCAN": 4.89, "PBEsol": 5.06, "RPBE": 4.13, "r2SCAN+rVV10": 5.46}, "relaxed_work_of_separation_J_per_m2": {"r2SCAN": 4.88, "PBEsol": 5.06, "RPBE": 4.13, "r2SCAN+rVV10": 5.45}, "agreement_on_the_lowest_work": "The methods span 1.32 J/m², or 27% of their mean size.", "peak_traction_GPa": {"r2SCAN": 35.4, "PBEsol": 34.9, "RPBE": 30.1, "r2SCAN+rVV10": 36.7}, "agreement_on_the_traction": "The methods span 6.6 GPa, or 19% of their mean size.", "opening_at_the_peak_r2SCAN_ang": 0.55, "Griffith_toughness_r2SCAN_MPa_sqrt_m": [1.23, 1.27], "stiffness_along_the_normal_r2SCAN_GPa": 386, "cut": {"bonds_broken_in_the_cell": "4 Ru–Al of 2.58 Å, 2 Ru–Ru of 2.98 Å, 2 Al–Al of 2.98 Å", "outermost_atoms": "1 Ru + 1 Al on both faces", "gap_between_its_atomic_planes_ang": 2.11, "bonds_broken_per_nm2": 63.7, "rigid_work_per_broken_bond_r2SCAN_eV": 0.48}, "perfect_crystal_r2SCAN": {"space_group": "Pm-3m (221)", "conventional_cell_to_which_the_indices_refer": {"a_ang": 2.981}, "atoms": [{"element": "Ru", "neighbours_ang": "8 Al at 2.582, 6 Ru at 2.981", "bader_charge_e": -2.05}, {"element": "Al", "neighbours_ang": "8 Ru at 2.582, 6 Al at 2.981", "bader_charge_e": 2.05}]}, "rigid_opening_r2SCAN": {"columns": ["opening_ang", "energy_J_per_m2", "traction_GPa", "largest_moment_muB"], "rows": ["0 | 0.0 | 0.04 | –", "0.15 | 0.156 | 19.2 | –", "0.3 | 0.533 | 30.0 | –", "0.45 | 1.023 | 34.6 | –", "0.55 | 1.374 | 35.4 | –", "0.6 | 1.55 | 35.2 | –", "0.8 | 2.212 | 31.9 | 0.32", "1.05 | 2.93 | 25.5 | 0.36", "1.4 | 3.663 | 17.0 | 0.38", "1.9 | 4.289 | 8.94 | 0.39", "2.6 | 4.686 | 3.32 | 0.39", "3.6 | 4.852 | 0.73 | 0.4", "apart | 4.893 | – | 0.4"]}, "starts_on_the_coarser_mesh_r2SCAN": [{"start": "the rigid cut", "work_J_per_m2": 4.9}, {"start": "a trial of moments", "work_J_per_m2": 4.88, "ended": "as the one given"}, {"start": "a shake of the best", "work_J_per_m2": 4.88}], "relaxed_slab_r2SCAN": {"work_function_eV": 4.79, "moment_muB_per_cell": 0.9, "outermost_atoms_of_either_face": [{"element": "Ru", "depth_ang": 0.0, "moved_outwards_ang": -0.01, "moved_sideways_ang": 0.0, "neighbours_ang": "6 Al at 2.580, 4 Ru at 2.981", "bader_charge_e": -1.74, "moment_muB": 0.38}, {"element": "Al", "depth_ang": 0.02, "moved_outwards_ang": -0.04, "moved_sideways_ang": 0.0, "neighbours_ang": "2 Ru at 2.562, 4 Ru at 2.582, 2 Al at 2.960, 2 Al at 2.981", "bader_charge_e": 1.64, "moment_muB": -0.01}, {"element": "Al", "depth_ang": 2.1, "moved_outwards_ang": -0.01, "moved_sideways_ang": 0.0, "neighbours_ang": "8 Ru at 2.579, 2 Al at 2.960, 4 Al at 2.977", "bader_charge_e": 2.07, "moment_muB": -0.01}, {"element": "Ru", "depth_ang": 2.11, "moved_outwards_ang": -0.01, "moved_sideways_ang": 0.0, "neighbours_ang": "4 Al at 2.565, 4 Al at 2.582, 6 Ru at 2.978", "bader_charge_e": -1.98, "moment_muB": 0.1}], "structure": {"cell_ang": [[2.981, 0.0, 0.0], [0.0, 4.216, 0.0], [0.0, 0.0, 27.3]], "atoms_ang": ["Ru 0.000 2.108 6.264", "Al -1.490 0.000 6.288", "Ru 0.000 4.216 8.371", "Al -1.490 2.108 8.366", "Ru 0.000 6.324 10.469", "Al -1.490 4.216 10.463", "Ru 0.000 8.431 12.574", "Al -1.490 6.324 12.574", "Ru 0.000 10.539 14.681", "Al -1.490 8.431 14.681", "Ru 0.000 12.647 16.786", "Al -1.490 10.539 16.792", "Ru 0.000 14.755 18.884", "Al -1.490 12.647 18.889", "Ru 0.000 16.863 20.991", "Al -1.490 14.755 20.967"]}}, "notes_on_the_results": {"doubts": ["From either of two starts, a single point for PBEsol's value kept under half the moments of the state that it repeats, so it may be another magnetic state's.", "From either of two starts, a single point for RPBE's value kept under half the moments of the state that it repeats, so it may be another magnetic state's.", "r²SCAN gave the host's atoms at the faces moments of up to 0.4 μB, though the crystal isn't a magnet. It tends to overstate metals' magnetism."]}, "run_times": ["r²SCAN relaxation of the crystal, in VASP (2 atoms): 242 s on 16 vCPUs (AMD EPYC).", "a search of cuts and their faces on the learned potential PET-MAD (16 atoms): 96 s on 16 vCPUs (AMD EPYC).", "r²SCAN relaxation of a slab, in VASP, 2 runs (16 atoms): 573 to 1,276 s each on 16 vCPUs (AMD EPYC).", "r²SCAN relaxation of a slab, from a shake, in VASP (16 atoms): 2,674 s on 16 vCPUs (AMD EPYC).", "r²SCAN single point of the closed cell, in VASP (16 atoms): 772 s on 16 vCPUs (AMD EPYC).", "r²SCAN single point of a slab, in VASP, 2 runs (16 atoms): 1,238 to 1,475 s each on 16 vCPUs (Intel Xeon).", "r²SCAN single point of a partly opened cut, in VASP, 11 runs (16 atoms): 547 to 2,987 s each on 16 vCPUs (AMD EPYC, Intel Xeon).", "PBEsol relaxation of the crystal, in VASP (2 atoms): 28 s on 16 vCPUs (AMD EPYC).", "PBEsol single point of the closed cell, in VASP (16 atoms): 221 s on 16 vCPUs (AMD EPYC).", "PBEsol single point of a slab, in VASP, 4 runs (16 atoms): 582 to 1,028 s each on 16 vCPUs (AMD EPYC).", "PBEsol single point of a partly opened cut, in VASP (16 atoms): 319 s on 16 vCPUs (AMD EPYC).", "RPBE relaxation of the crystal, in VASP (2 atoms): 31 s on 16 vCPUs (AMD EPYC).", "RPBE single point of the closed cell, in VASP (16 atoms): 210 s on 16 vCPUs (AMD EPYC).", "RPBE single point of a slab, in VASP, 4 runs (16 atoms): 735 to 1,015 s each on 16 vCPUs (AMD EPYC, Intel Xeon).", "RPBE single point of a partly opened cut, in VASP (16 atoms): 569 s on 16 vCPUs (AMD EPYC).", "r²SCAN+rVV10 single point of the closed cell, in VASP (16 atoms): 431 s on 16 vCPUs (Intel Xeon).", "r²SCAN+rVV10 single point of a slab, in VASP, 2 runs (16 atoms): 1,341 to 2,402 s each on 16 vCPUs (AMD EPYC).", "r²SCAN+rVV10 single point of a partly opened cut, in VASP (16 atoms): 704 s on 16 vCPUs (AMD EPYC).", "a search of faces in a wider cell on the learned potential PET-MAD, 4 runs (32 to 64 atoms): 236 to 968 s each on 16 vCPUs (AMD EPYC, Intel Xeon).", "r²SCAN phonons and stiffness of the unstrained crystal, in VASP (32 atoms): 1,253 s on 32 vCPUs (AMD EPYC)."]}